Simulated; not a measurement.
{"formula": "TiVNi6", "space_group": "P-6m2", "property": "magnetic ground state among collinear orders", "method": {"name": "r²SCAN", "program": "dft", "known_error": "On metals of V to Ni other than oxides and halides in our tests, it told rightly whether a magnet has a net moment or is an antiferromagnet in 82 of 96, made strong magnets' net moments 14% too large on average, and gave moments to 13 of 22 that have no magnetic order. Its competing phases and elements may have used any of our builds. Put on one zero, their energies agreed within 0.13 meV per atom in nine of ten, but about one magnetic run in fifty ended in another state."}, "notes": ["The moments are spins alone, and a site's is that within a sphere whose radius is about 0.4 of its atom's shortest bond.", "A label such as Ni1 counts that element's sites, in the structure's order.", "The polarisation is averaged over about 0.1 eV.", "Moments that are too large can reverse the polarisation's sign, as they do in iron.", "In our tests r²SCAN made most magnetic metals' net moments too large, a few by over half. A weak moment can be several times too large, and even a large one may not be real."], "caution": "Some of these results are doubtful; see the notes after them.", "structure": {"cell": {"a": 4.998, "c": 4.119}, "sites": [["Ti", "1a", 0, 0, 0], ["V", "1d", "1/3", "2/3", 0.5], ["Ni", "3j", 0.5012, 0.4988, 0], ["Ni", "3k", 0.8289, 0.1711, 0.5]], "relaxed_in": "r²SCAN", "starting_structure": "a calculated one from the Alexandria database"}, "values": {"magnetic_order": "ferromagnetic", "kind_of_order_is_decided_in_this_method": true, "net_moment_μB_per_formula_unit": 0.93, "magnetisation_T": 0.12, "site_moments_μB": {"V": 0.59, "Ni1": 0.09}, "spin_polarisation_at_fermi_level_percent": 22, "list_of_orders": [{"order": "parallel spins", "energy_meV_per_magnetic_atom": 0}, {"order": "spins opposed in half of the V–V pairs at 4.12 Å and none at 5.00 Å", "energy_meV_per_magnetic_atom": 19.9}, {"order": "spins opposed in all of the V–V pairs at 4.12 Å and none at 5.00 Å", "energy_meV_per_magnetic_atom": 21}, {"order": "spins opposed in none of the V–V pairs at 4.12 Å and 2/3 at 5.00 Å (0.4 μB on V)", "energy_meV_per_magnetic_atom": 30}]}, "ground_state": {"method": "r²SCAN", "program": "dft", "energy_above_hull_meV_per_atom": 20}, "notes_on_the_results": {"notes": ["By their coarse meshes of k-points, the list's energies can be several meV off.", "This is the lowest state found from six collinear starts. The list's distances and energies, per V, are from rougher runs with fewer k-points, on the structure relaxed from parallel spins. With the full k-points, and relaxed only where that promised a gain, the best other state (spins opposed in all of the pairs at 4.12 Å and none at 5.00 Å) lies 21 meV per V higher. The list leaves out further states, from +34 up."]}}